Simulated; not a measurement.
{"property": "capture of carriers at a defect's level", "host": "monoclinic HfO₂", "formula": "HfO2", "space_group": "P2_1/c", "defect": "C on a site of O next to Nb on a site of Hf", "symbol": "C_O–Nb_Hf", "level": "(-2/-3)", "lies_on": "site 1 of O's 2 kinds (4 Hf at a mean 2.20 Å in the crystal)", "method": "Every value is calculated by DFT, and not measured, in our plane-wave PAW DFT code. Each is under its method's name: the screened hybrid HSE06; DD-r²SCAN, which is r²SCAN with a share of 1/ε∞ = 0.22 of unscreened exact exchange; the middle-range hybrid HISS; or plain r²SCAN, whose gap is too narrow. The cell has 144 sites, on r²SCAN's lattice, with one mean-value k-point and smooth cutoffs centred on 510 eV (HSE06 and HISS) and 540 eV (DD-r²SCAN and r²SCAN). Each charge's start came from a search of many sites, shapes and spins in r²SCAN and HSE06, on an earlier build. HSE06 relaxed those starts. To find two states that a downhill path joins, one charge's structure is then given the other charge and relaxed. Each method relaxed both states at those spins, and followed each along the line through the minima, with closed shells kept unpolarised. Lower electronic states were searched for at both minima's structures, and not at the other points. The points take a looser SCF tolerance than the default, which moved a test's energy by under 0.2 meV. Where the carrier leaves its orbital on the defect, the difference of the two curves is extended as a straight line. Levels have Kumagai and Oba's correction (Phys. Rev. B 89, 195205), and count from that method's own band edges. The ions beyond the cell are added, as a second vibration that a point charge displaces, to the relaxation energies, Huang–Rhys factors, light, barriers and cross-sections. Cross-sections follow Alkauskas, Yan and Van de Walle (Phys. Rev. B 90, 075202), on each method's anharmonic curves. All take HSE06's electron–phonon coupling with the bands within 26 meV of the edge, uncorrected for the cell's charge, and a point charge's Sommerfeld factor at HSE06's harmonic mean mass. That analysis is by our own code. There is no spin–orbit coupling, dispersion term, vibrational entropy or narrowing of the gap by vibrations.", "lab_check": {"result": "This kind missed most of the marks that were set before it was compared with measurements. Only its levels passed. The figures are HSE06's, mostly for Si, Ge and GaN, and no gate oxide or silicon nitride was checked.", "levels": "Passed in HSE06 and DD-r²SCAN, and missed in the other two. 55 of 57 were found, and missed by 0.13 eV on average (10% of the gap), and by up to 0.67. DD-r²SCAN's missed by 0.13, HISS's by 0.18 and r²SCAN's by 0.28. Differences within a host missed by 0.14 eV, which is 90% of their mean size, though those over 0.2 eV had the right sign in 93% of pairs. The only three in oxides (Ga₂O₃ and ZnO) were all about 0.4 eV too shallow (34 to 71% of their depth). HSE06's gaps of GaN and AlN are 8% too narrow, and the other hybrids' 5 to 16% too wide. Oxides' gaps may be further off.", "relaxation_energies": "Missed. 20 were too large by 0.17 eV on average (53% of the measured mean), as an offset and not a factor, and the other hybrids' were larger still. In GaN about 0.07 eV of that comes from how the measured ones are defined. Changes within a host were good to 28%, and those over 0.1 eV had the right sign in 96% of pairs. Ten phonon energies were 37% too low, largely as they leave out the ions beyond the cell.", "light": "Missed. All 16 energies were too low, by 0.45 eV on average (17%; DD-r²SCAN's missed by 12% and HISS's by 11%) and by up to 1.3 in ZnO, though changes over 0.2 eV within a host all had the right sign. Ten widths in GaN were within 11% on average, but their order was unreliable.", "cross_sections": "Missed badly. 30 of 44 got a value. The 16 that release under three times their relaxation energy were off by a median factor of 10, and by up to 10⁵. The other 14 were off by a median factor of about 6,000, and by up to 10¹⁰ or more, nearly all too low, as were all 7 at attractive centres.", "barriers": "Missed. The cross-sections' own had a value for only 11, which missed by 0.02 eV on average, or as much as their size. Of the 16 classical barriers on the curves, 8 were under 0.1 eV, and the rest were 0.12 to 2.3 eV. So a high barrier or a small cross-section here doesn't show that the real capture is slow."}, "known_error": "A random sample, of 69 levels of 25 defects, was repeated in HSE06 in a cell about twice as large, at one k-point. In gaps over 2 eV the levels moved by 0.3% of the gap on average, the relaxation energies by 1.5% of their mean and the barriers by 5% of theirs. In narrower gaps those were 1.3%, 7% and 27%, the last mostly in a few cases. Cross-sections typically moved under twofold, but at worst by over 10⁵ (in Ge). By the later, fuller set of those repeats, about one in nine distances between the minima, and one in seven Huang–Rhys factors, moved by 10% or more. Searching 26 crossings in all coordinates changed their barriers by about 20% of their mean, and lowered 5 by over 0.1 eV. In a small cell, VASP's HSE06 repeated 172 sums of the two relaxation energies to 0.3% of their mean in the wider gaps, and to 0.5% in the narrower. In one more it ended in another electronic state, and was 55% higher. A barrier that rests on an extended curve is rough. Searching 61 defects again, with three times the random moves, found a lower state at 7 of their 183 stable charges (4%).", "definitions": "Q is the mass-weighted distance along the straight line from the higher charge's minimum (x = 0) to the lower's (x = 1). A charge's relaxation energy is its energy at the other's structure above its own minimum. Its phonon energy is from the cell's curvature along Q about that minimum, and its Huang–Rhys factor counts the phonons in its relaxation. A barrier on the curves is the least classical energy at which the two states meet, with the carrier at its band's edge. Tunnelling or a crossing off the line can make a real activation energy far lower, and a repulsive centre's field adds to it. Marcus's is (released − λ)²/4λ, for the mean relaxation energy λ, where the two are within twofold. A capture is inverted if it releases more than the final charge's relaxation energy. Light's energies are vertical ones, between the level and that band's edge. They're given where they lie in the gap and both charges keep the carrier on the defect, and don't show that it glows. A width is at half height, for a Gaussian. It takes one vibration along the line for all those in the cell, and so is narrower than they would give wherever soft and stiff ones both take part. A cross-section is for direct capture by many phonons alone, into one final structure, and is the coefficient over √(3kT/m), with the density-of-states mass. It leaves out capture through excited or hydrogen-like states, other vibrations, Auger capture and light, so a real one can be far larger. The carrier is taken to be in its band, though many oxides trap holes by themselves. A host's atom between the sites, with an empty site beside it, has sometimes just swung aside by about 1 Å, with its bonds whole. A small v is a vacancy.", "notes_with_values_in_HSE06_unless_they_name_another_method": ["In this host HSE06 traps a hole with no defect, about 0.11 eV from its band's edge. So a defect binds one only by as much as its level is deeper than that.", "Some of these results are doubtful; see the notes after them."], "band_gap_eV": {"HSE06": 5.72, "DD-r²SCAN": 6.58, "HISS": 6.58, "r²SCAN": 4.59}, "level_above_valence_band_eV": {"HSE06": 5.38, "DD-r²SCAN": 5.76, "HISS": 5.96, "r²SCAN": 4.59}, "distance_between_the_minima_u½Å": {"HSE06": 1.62, "DD-r²SCAN": 1.62, "HISS": 1.57, "r²SCAN": 1.63}, "longest_move_of_an_atom_Å": {"HSE06": 0.09, "DD-r²SCAN": 0.09, "HISS": 0.09, "r²SCAN": 0.09}, "part_of_each_relaxation_energy_from_ions_beyond_the_cell_eV": 0.28, "states": [{"charge": -2, "net_spin_μB": 1, "structure_in_HSE06": "One Nb lies on a 7-fold site of Hf, with 1 C at 2.00 Å and 6 O at 2.10 to 2.29 Å. One C lies on a 4-fold site of O, with 1 Nb at 2.00 Å, 3 Hf at 2.12 to 2.20 Å and 4 O at 2.68 to 2.75 Å. Those two atoms are 2.00 Å apart.", "relaxation_energy_eV": {"HSE06": 0.77, "DD-r²SCAN": 0.81, "HISS": 0.85, "r²SCAN": 0.7}, "phonon_energy_meV": {"HSE06": 40, "DD-r²SCAN": 42, "HISS": 45, "r²SCAN": 36}, "Huang_Rhys_factor": {"HSE06": 16.0, "DD-r²SCAN": 16.0, "HISS": 16.0, "r²SCAN": 15.0}}, {"charge": -3, "net_spin_μB": 2, "structure_in_HSE06": "One Nb lies on a 7-fold site of Hf, with 1 C at 2.14 Å and 6 O at 2.16 to 2.28 Å. One C lies on a 4-fold site of O, with 3 Hf at 2.06 to 2.13 Å and 1 Nb at 2.14 Å. Those two atoms are 2.14 Å apart.", "relaxation_is_a_rough_one_from_an_extended_curve_in": "r²SCAN", "relaxation_energy_eV": {"HSE06": 0.75, "DD-r²SCAN": 0.8, "HISS": 0.84, "r²SCAN": 0.65}, "phonon_energy_meV": {"HSE06": 39, "DD-r²SCAN": 40, "HISS": 43, "r²SCAN": 35}, "Huang_Rhys_factor": {"HSE06": 15.0, "DD-r²SCAN": 16.0, "HISS": 16.0, "r²SCAN": 14.0}}], "electron_capture": {"reaction": "C_O–Nb_Hf(-2) + e⁻ → C_O–Nb_Hf(-3)", "centre": "repulsive", "energy_released_eV": {"HSE06": 0.34, "DD-r²SCAN": 0.82, "HISS": 0.61, "r²SCAN": -0.01}, "barrier_on_the_curves_eV": {"HSE06": 0.06, "DD-r²SCAN": 0.0, "HISS": 0.02}, "Marcus's_barrier_eV": {"HSE06": 0.06, "DD-r²SCAN": 0.0, "HISS": 0.02, "r²SCAN": 0.17}, "absorbed_light_that_frees_the_carrier_eV": {"HSE06": 1.11, "DD-r²SCAN": 1.63, "HISS": 1.47, "r²SCAN": 0.69}, "doubts_on_the_cross_section": "With the coupling at C_O–Nb_Hf(-2) instead, HSE06 gives 2.8e-19 cm².", "direct_multiphonon_cross_section_at_300_K_cm²": {"HSE06": 3e-21, "DD-r²SCAN": 2.7e-20, "HISS": 1.3e-20, "r²SCAN": 2.5e-23}, "its_range_among_the_hybrids_in_decades": 1.0, "in_HSE06": {"coupling_eV_per_u½Å": 0.0046, "coupling_taken_at": "C_O–Nb_Hf(-3)", "Sommerfeld_factor_at_300_K": 0.00016, "coefficient_at_300_K_cm³_per_s": 2.8e-14, "cross_section_cm²": {"150 K": 1.6e-22, "450 K": 1.3e-20}, "its_activation_energy_near_300_K_eV": 0.1}}, "hole_capture": {"reaction": "C_O–Nb_Hf(-3) + h⁺ → C_O–Nb_Hf(-2)", "centre": "attractive", "energy_released_eV": {"HSE06": 5.38, "DD-r²SCAN": 5.76, "HISS": 5.96, "r²SCAN": 4.59}, "barrier_rests_on_an_extended_curve_in": "HSE06, DD-r²SCAN, HISS and r²SCAN", "barrier_on_the_curves_eV": {"HSE06": "over 2.5", "DD-r²SCAN": "over 2.5", "HISS": "over 2.5", "r²SCAN": "over 2.5"}, "Marcus's_barrier_eV": {"HSE06": "over 2.5", "DD-r²SCAN": "over 2.5", "HISS": "over 2.5", "r²SCAN": "over 2.5"}, "emitted_light_eV": {"HSE06": 4.61, "DD-r²SCAN": 4.95, "HISS": 5.11, "r²SCAN": 3.9}, "its_width_at_0_K_eV": {"HSE06": 0.48, "DD-r²SCAN": 0.5, "HISS": 0.51, "r²SCAN": 0.46}, "absorbed_light_that_frees_the_carrier_eV": {"DD-r²SCAN": 6.57}, "doubts_on_the_cross_section": "In HSE06 the capture releases over three times its relaxation energy, where one vibration gives far too little, and other routes usually take over. An attractive centre often captures much faster through its hydrogen-like states.", "direct_multiphonon_cross_section_at_300_K_cm²": {"HSE06": "under 1e-24", "DD-r²SCAN": "under 1e-24", "HISS": "under 1e-24", "r²SCAN": "under 1e-24"}, "in_HSE06": {"coupling_eV_per_u½Å": 0.0061, "coupling_taken_at": "C_O–Nb_Hf(-2)", "Sommerfeld_factor_at_300_K": 45.0}}, "agreement_between_methods": {"the_level_lies": {"in the gap's upper half": "HSE06, DD-r²SCAN and HISS", "outside the gap": "r²SCAN"}, "the_lower_barrier_on_the_curves_is": {"the electron's": "HSE06, DD-r²SCAN, HISS and r²SCAN"}, "the_electron's_capture_is": {"not inverted": "HSE06, HISS and r²SCAN", "inverted": "DD-r²SCAN"}, "the_hole's_capture_is": {"inverted": "HSE06, DD-r²SCAN, HISS and r²SCAN"}, "range_of_λ_among_the_hybrids_as_percent_of_its_mean": 11}, "atoms_in_HSE06": {"orbital_that_takes_the_carrier": "By Löwdin's projections at x = 0.5 and one k-point, which can make like atoms differ, it has 63% on Nb1 (mostly d) and 6% on C1 (mostly p), and 2% on the half of the atoms that is furthest from the defect.", "bonds_and_near_distances_that_change_most_Å_from_-2_to_-3": ["Nb1–C1 2.004 → 2.136", "Hf3–C1 2.195 → 2.129", "Hf1–C1 2.124 → 2.059", "O3–Nb1 2.170 → 2.234", "O1–Nb1 2.102 → 2.160", "O8–Hf4 2.173 → 2.123"], "columns": "atom | place at x = 0, in Å from the defect's middle | move to x = 1, in Å | moments at x = 0 and 1, in μB | Bader charges likewise", "nearest_atoms": ["Nb1 | -0.44 -0.71 0.56 | 0.00 -0.09 0.03 | 0.70 1.36 | 2.34 2.04", "C1 | 0.44 0.71 -0.56 | 0.03 0.07 0.01 | 0.01 0.04 | -1.84 -1.91", "O1 | -2.28 0.28 0.36 | -0.03 -0.03 0.00 | 0.02 0.03 | -1.33 -1.34", "Hf1 | -0.10 2.20 -1.97 | 0.02 -0.02 0.02 | 0.04 0.06 | 2.62 2.56", "Hf2 | 2.05 -0.34 -1.51 | -0.03 0.03 0.02 | 0.02 0.03 | 2.62 2.59", "O2 | -1.31 -1.51 -1.25 | -0.01 -0.03 0.01 | 0.01 0.02 | -1.34 -1.34", "O3 | 0.06 0.67 2.15 | 0.02 0.02 0.02 | 0.03 0.04 | -1.39 -1.40", "Hf3 | 1.59 1.71 1.02 | -0.01 0.01 -0.02 | 0.03 0.06 | 2.63 2.58", "O4 | 1.08 -1.99 -0.39 | 0.06 -0.02 -0.04 | 0.02 0.04 | -1.39 -1.40", "O5 | -1.71 -2.34 1.34 | -0.04 -0.03 0.03 | 0.01 0.04 | -1.35 -1.34", "O6 | 0.61 -1.85 2.25 | 0.03 -0.04 0.03 | 0.01 0.04 | -1.40 -1.41", "O7 | 2.94 0.32 0.32 | 0.02 0.02 -0.01 | 0.01 0.01 | -1.36 -1.36", "O8 | 1.03 3.33 -0.35 | 0.03 0.07 0.01 | 0.00 0.01 | -1.41 -1.41", "O9 | 0.98 0.67 -3.25 | 0.00 0.01 -0.02 | 0.00 0.00 | -1.40 -1.41", "Hf4 | 2.09 4.80 -1.56 | 0.00 0.01 0.00 | 0.00 0.00 | 2.76 2.76"]}, "curves_in_HSE06": {"columns": "x | Q in u½Å | the cell's energy in eV above its own minimum, of C_O–Nb_Hf(-2) | of C_O–Nb_Hf(-3). Brackets mark a point that the curve leaves out, as one charge's electrons are changing their state there or before it, and a dash one that wasn't obtained.", "points": ["-2.27 | -3.67 | 2.455 | –", "-1.64 | -2.65 | 1.388 | –", "-1.08 | -1.74 | 0.604 | –", "-0.53 | -0.86 | 0.144 | (0.962)", "0.00 | 0.00 | 0.000 | 0.462", "0.25 | 0.40 | 0.031 | 0.262", "0.50 | 0.81 | 0.124 | 0.117", "0.75 | 1.21 | 0.276 | 0.029", "1.00 | 1.62 | 0.485 | 0.000", "1.55 | 2.50 | 1.138 | 0.140", "2.13 | 3.45 | 2.124 | 0.599", "2.73 | 4.42 | (3.436) | 1.399", "3.36 | 5.44 | (5.148) | 2.599"]}, "host_crystal": {"primitive_cell_Å": ["5.1136 0.0000 -0.0068", "0.0000 5.1816 0.0000", "-0.8647 0.0000 5.2237"], "supercell_matrix": [[-1, 2, -1], [1, 2, 1], [2, -1, -1]], "nearest_image_Å": 12.4, "means_over_directions_in_r²SCAN": {"optical_permittivity": 4.55, "static_permittivity": 17.6, "mean_longitudinal_optical_phonon_meV": 83}, "masses_of_one_band_and_valley_in_HSE06": {"electron": {"density_of_states": 1.6, "harmonic_mean": 1.3}, "hole": {"density_of_states": 3.1, "harmonic_mean": 2.7}}}, "notes_on_the_results": {"notes_with_values_in_HSE06_unless_they_name_another_method": ["This C_O–Nb_Hf(-2) lies 0.11 eV above the lowest that was found at that charge, and so is metastable. The level between the two charges' lowest states is at 5.50 eV from the valence band's edge.", "In the search for starts this pair at -3 lay above its separated parts at every Fermi level, so there it isn't bound, and would last only while they can't move.", "In r²SCAN the level lies outside the gap, so one of the two charges would give up its carrier to a band."]}, "run_times": ["HSE06 relaxation and search for lower electronic states in our DFT code, 4 runs (144 atoms): 35 to 54 s each on one H100.", "HSE06 in our DFT code: both charges' relaxations, the points of both curves, and the searches for lower electronic states (144 atoms): 402 s on one H100.", "HSE06 relaxation of the perfect supercell, and band edges in the primitive cell, in our DFT code (144 atoms): 19 s on one H200.", "HSE06 electron–phonon couplings with the band edges in our DFT code (144 atoms): 266 s on one H100.", "DD-r²SCAN in our DFT code: both charges' relaxations, the points of both curves, and the searches for lower electronic states (144 atoms): 524 s on one H100.", "DD-r²SCAN relaxation of the perfect supercell, and band edges in the primitive cell, in our DFT code (144 atoms): 17 s on one H200.", "HISS in our DFT code: both charges' relaxations, the points of both curves, and the searches for lower electronic states (144 atoms): 458 s on one H100.", "HISS relaxation of the perfect supercell, and band edges in the primitive cell, in our DFT code (144 atoms): 49 s on one H200.", "r²SCAN in our DFT code: both charges' relaxations, the points of both curves, and the searches for lower electronic states (144 atoms): 1,656 s on 32 vCPUs (Intel Xeon 6975P-C).", "r²SCAN relaxation of the perfect supercell, and band edges in the primitive cell, in our DFT code (144 atoms): 20 s on 32 vCPUs (AMD EPYC)."]}